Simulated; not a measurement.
{"formula": "Cs3LiTi7O16", "space_group": "P1", "property": "point defect", "of": {"defect": "Mg on Li's site"}, "method": {"name": "HSE06 supercell at one k-point, with the atoms held where r²SCAN left them after a search in PBEsol, and corrected for its size", "program": "VASP 6.6.1, with our DFT code for the band gap and the permittivities, and pydefect 0.10.1 for the correction"}, "notes": ["Charges from +1 to −1 were calculated, in a supercell of 81 atoms whose images lie 10.3 Å apart. There, at one mean-value k-point, away from Γ, VASP relaxed ten defect structures with PBEsol, and then, with r²SCAN, the best at each charge that the defect held. A relaxation stops, often at its first step in the second functional, once it is predicted to gain under 4 meV more in the first or 8 meV in the second, and that gain is counted. One that runs out of steps may have up to 50 meV left. The size correction (after Kumagai and Oba) uses a static permittivity of 9 to 55 by axis.", "Only the nearest neighbours are listed, so longer bonds may be left out.", "In such a compound of Ti, HSE06's gap may be too wide as well as too narrow, and the levels' depths err with it.", "The remaining notes are on the crystal's structure and ground state.", "In a wide-gap oxide of Ti, V, Nb, Ta, Mo or W, the gap in r²SCAN is typically 0 to 15% below the measured edge of absorption, by our tests."], "caution": "Some of these results are doubtful; see the notes after them.", "structure": {"cell": {"a": 7.06, "b": 7.089, "c": 8.819, "alpha": 103.73, "beta": 89.93, "gamma": 114.7}, "sites": [["Cs", "1a", 0, 0, 0], ["Cs", "1a", 0.311, 0.6888, 1.0077], ["Cs", "1a", 0.6946, 0.318, 1.0157], ["Li", "1a", 0.0445, 0.6405, 0.3747], ["Ti", "1a", -0.0431, 0.3567, 0.6179], ["Ti", "1a", 0.2035, 0.0981, 0.6194], ["Ti", "1a", 0.285, 0.3971, 0.3735], ["Ti", "1a", 0.449, 0.8498, 0.6183], ["Ti", "1a", 0.5464, 0.145, 0.3906], ["Ti", "1a", 0.7107, 0.6037, 0.6191], ["Ti", "1a", 0.803, 0.8811, 0.3741], ["O", "1a", 0.0545, 0.1639, 0.4429], ["O", "1a", 0.1521, 0.4391, 0.2325], ["O", "1a", 0.0967, 0.272, 0.752], ["O", "1a", 0.2063, 0.5736, 0.5653], ["O", "1a", 0.3134, 0.9241, 0.4522], ["O", "1a", 0.3347, 1.0096, 0.7559], ["O", "1a", 0.3989, 0.2137, 0.2563], ["O", "1a", 0.4502, 0.3349, 0.5756], ["O", "1a", 0.5532, 0.6628, 0.4389], ["O", "1a", 0.6023, 0.7772, 0.7509], ["O", "1a", 0.6567, 0.9834, 0.2566], ["O", "1a", 0.6967, 0.0887, 0.5751], ["O", "1a", 0.7976, 0.4111, 0.4523], ["O", "1a", 0.8911, 0.7357, 0.233], ["O", "1a", 0.8667, 0.5418, 0.7556], ["O", "1a", 0.9388, 0.8413, 0.565]], "relaxed_in": "r²SCAN", "starting_structure": "a guess, made by putting other elements into another crystal's structure, and relaxing or resizing it with learned potentials"}, "values": {"host_band_gap_eV": 4.56, "stable_charges": null, "transition_levels": [{"charges": "+1/0", "above_valence_band_eV": null, "below_conduction_band_eV": null}]}, "ground_state": {"method": "r²SCAN", "program": "our DFT code", "energy_above_hull_meV_per_atom": 0, "magnetic_order": "none"}, "notes_on_the_results": {"notes": ["VASP then ran HSE06 on two of the defect's structures and on the perfect cell, with the atoms held. Those are the states that were stable in r²SCAN or might become so, and the hybrid hasn't tested any other charge. The valence-band top is the perfect cell's highest level, moved by r²SCAN's step from its k-point to the true top, and the gap of 4.6 eV is HSE06's by our DFT code.", "The study in r²SCAN has these doubts. An electron traps itself beside it by 0.60 eV, and in the perfect crystal by 0.56 eV, so the defect hardly binds it, and the energy and levels at a charge of 0 aren't counted. The hybrid ran only on its structures, so a level beside a charge of 0 isn't settled here either.", "As the Fermi level rises through the gap, the defect's charge seems to go from +1 to 0. (+1/0) isn't settled, and came out 3.95 eV above the valence-band top and 0.61 eV below the conduction-band bottom. No negative state was found to be stable in the gap (but no starting structure put a second electron into the first one's distortion).", "Counting from the valence-band top, the study from r²SCAN's energies, in the same gap, has (+1/0) at 3.96 eV. That study's energy at a charge of 0 isn't plain r²SCAN's, whose self-interaction tends to spread a carrier. The trapped electron's energy is taken from its orbital, as calculated in the same structure without that carrier. Not all of that study's levels are settled.", "At a charge of +1, it has 6 O at 2.02 to 2.18 Å, where Li had 6 O at 2.05 to 2.28 Å. At a charge of 0, with one unpaired electron and 77% of the atoms' spin on one Ti, it has 6 O at 2.03 to 2.16 Å, where Li had 6 O at 2.05 to 2.28 Å.", "With self-interaction taken out, the study in r²SCAN traps an electron 0.60 eV from the conduction-band bottom, at a charge of 0. Methods can differ by half an eV or more on such a carrier, even on one structure.", "At a charge of −1 the extra electrons spread widely from each of the search's usual starting structures that settled in PBEsol, whose conduction band lies too low. So four distorted starting structures were relaxed again at a k-point where that band lies 0.06 eV higher. None gave a settled structure with those electrons localised in the gap. A DX centre isn't ruled out.", "The remaining notes are on the crystal's structure and ground state.", "The crystal's relaxation moved far from the starting structure."], "on_the_method": {"known_error": "Twenty donors' levels were 0.13 eV from measured ones on average, but the eight deeper than 0.1 eV were 0.3 off and the worst 1.2."}}, "run_times": {"this_property": ["Our DFT code, r²SCAN single point (27 atoms, 24 k-points): 28 s on 4 vCPUs (Intel Xeon).", "Our DFT code, HSE06 single point with band energies (27 atoms, 18 k-points, bands at 4 k-points): 3.1 min on 16 vCPUs (Intel Xeon).", "Our DFT code, r²SCAN single point with band energies (27 atoms, 48 k-points, bands at 4 k-points): 10 s on 16 vCPUs (AMD EPYC).", "Our DFT code, r²SCAN DFPT Γ-point phonons, permittivity and Born charges with their ground state (27 atoms, 24 k-points, further k-points of its own for the field's response): 76 s on 16 vCPUs (AMD EPYC).", "pydefect, finite-size charge corrections, 17 runs: 2 to 6 s each on 4 vCPUs, summing to 60 s.", "Its runs, timed or not, include those on the perfect crystal, and the semilocal search for the defect's structures."]}}